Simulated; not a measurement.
{"formula": "YAuSn", "space_group": "P6_3mc", "property": "electron–phonon coupling and superconductivity", "method": {"name": "Harmonic phonons and their coupling to the electrons by linear response in r²SCAN, without spin–orbit coupling, and then the isotropic Eliashberg equations, with an assumed μ* of 0.13, the conventional value (arXiv:cond-mat/9604124), which we take at the phonons' root mean square energy", "program": "dft", "known_error": "In our tests on 39 superconductors it gave 0.3 to 5.5 times the measured transition temperature, and typically 1.3 times, on 20 its λ was typically 1.5 times the value inferred from experiment, and a few metals that hardly superconduct, or don't, got transitions of up to 12 K."}, "notes": ["The mesh of phonons stands for a supercell 14 Å wide. The electrons' smearing of 0.4 eV, with which the phonons were calculated, can hide a weak charge-density wave. For the sums over the Fermi surface, the phonons and their coupling were interpolated onto a much denser mesh.", "Spin–orbit coupling is left out, which may matter with Au.", "A transition temperature of zero means that none was found down to 0.1 K.", "The remaining notes are on the crystal's structure and ground state.", "A real form can lie above another if it is made at high pressure or temperature. DFT can also misrank two forms, as r²SCAN puts rutile above anatase, and hcp Co above bcc."], "values": {"electron_phonon_coupling_lambda": 0.11, "lambda_by_the_element_that_moves": {"Y": 0.03, "Au": 0.05, "Sn": 0.03}, "three_lowest_branches_share_of_lambda_percent": 28, "most_strongly_coupled_share_of_the_zone_that_gives_half_of_lambda_percent": 13, "superconducting_temperature_K": 0.0, "superconducting_temperature_at_other_mu_star_K": {"0.10": 0, "0.16": 0}, "superconducting_temperature_anisotropic_K": 0.0, "sommerfeld_coefficient_with_phonon_enhancement_mJ_per_K2_per_mol_of_formula_units": 1.0, "states_of_both_spins_at_fermi_level_per_eV_per_atom": 0.13, "plasma_energy_eV": 1.5, "root_mean_square_fermi_speed_1e6_m_per_s": 0.41, "coupling_weighted_logarithmic_mean_phonon_energy_meV": 10, "coupling_weighted_root_mean_square_phonon_energy_meV": 13, "lambda_times_mean_square_phonon_energy_meV2": 18, "phonon_energy_below_which_half_of_lambda_lies_meV": 9.6, "highest_phonon_energy_meV": 23}, "structure": {"cell": {"a": 4.669, "c": 7.481}, "sites": [["Y", "2a", 0, 0, 0], ["Au", "2b", "1/3", "2/3", 0.1712], ["Sn", "2b", "1/3", "2/3", 0.775]], "relaxed_in": "r²SCAN", "starting_structure": "a measured one from the Crystallography Open Database"}, "ground_state": {"method": "r²SCAN", "program": "dft", "energy_above_hull_meV_per_atom": 51, "magnetic_order": "none"}, "notes_on_the_results": {"notes": ["With an eighth of the points on the mesh for the Fermi surface, λ comes out 2% higher. The full mesh's density of states is within 3% of the converged one. The phonons' own mesh wasn't refined. At q = (0.5, 0, 0) and q = (0.5, 0, 0.5) in the reciprocal axes of the cell that is given, where a distortion would double the primitive cell, the phonons are merely interpolated, so an instability there could be missed.", "The remaining notes are on the crystal's structure and ground state.", "The crystal lies 51 meV per atom above another structure of this formula, one built by analogy with a form of HoAuSn, in space group F-43m."]}, "run_times": {"this_property": ["r²SCAN single point, 2 runs (6 atoms): 6 s (75 k-points) and 10 s (847 k-points) on 4 vCPUs (AMD EPYC).", "r²SCAN relaxation (6 atoms, 320 k-points, 2 steps): 11 s on 4 vCPUs (AMD EPYC).", "r²SCAN DFPT electron–phonon coupling with its ground state, Boltzmann resistivity and Eliashberg equations (6 atoms, 144 k-points, 18-point q-mesh, 3,888-point fine k- and q-mesh): 15 min on 16 vCPUs (AMD EPYC).", "Together these used 4.0 vCPU-hours."]}}